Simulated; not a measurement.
{"formula": "ZnInGaO4", "space_group": "R3m", "property": "point defect", "of": {"defect": "Sc on Zn's site"}, "method": {"name": "DD-RSH-CAM supercell at one k-point, with the atoms relaxed from where r²SCAN left them after a search in PBEsol, and corrected for its size, with r²SCAN's changes of energy in a larger supercell of 175 atoms", "program": "VASP 6.6.1, with our DFT code for the band gap and the permittivities, and pydefect 0.10.1 for the correction", "known_error": "Seventeen donors' levels were 0.19 eV from measured ones on average, but the six deeper than 0.1 eV were 0.4 off and the worst 1.7; those tests had no larger supercell and no relaxation in the hybrid. This method failed a later check on 3d metals on a host atom's site, though it would have passed without the cases in Ge. It missed 4 of 13 measured levels, and we allowed at most a fifth. With each missed one put at a band edge, it was off by 27% of the gap on average, and a guess of mid-gap by 28%. That leaves out 32 more, which it hadn't settled or hadn't been run for. Of the 8 in hosts other than Ge it missed 1, and was off by 19%, against that guess's 23%."}, "notes": ["Charges from +1 to −1 were calculated, in a supercell of 63 atoms whose images lie 9.9 Å apart. There, at one mean-value k-point, away from Γ, VASP relaxed eleven defect structures with PBEsol, and then, with r²SCAN, the best at each charge that the defect held. A relaxation stops, often at its first step in the second functional, once it is predicted to gain under 4 meV more in the first or 8 meV in the second, and that gain is counted. One that runs out of steps may have up to 50 meV left. The size correction (after Kumagai and Oba) uses a static permittivity of 9.4 to 13.0 by axis.", "Only the nearest neighbours are listed, so longer bonds may be left out.", "The remaining notes are on the crystal's structure and ground state.", "The gap of an oxide of Zn, Cd, In or tetravalent Sn in r²SCAN is often half the real one."], "caution": "Some of these results are doubtful; see the notes after them.", "structure": {"cell": {"a": 3.311, "c": 25.764}, "sites": [["Zn", "3a", 0, 0, 0], ["In", "3a", 0, 0, 0.2157], ["Ga", "3a", 0, 0, 0.4316], ["O", "3a", 0, 0, 0.0977], ["O", "3a", 0, 0, 0.3553], ["O", "3a", 0, 0, 0.5074], ["O", "3a", 0, 0, 0.9235]], "relaxed_in": "r²SCAN", "starting_structure": "a calculated one from the Materials Project"}, "values": {"host_band_gap_eV": 4.47, "stable_charges": [1, 0], "further_charges_may_be_stable": true, "transition_levels": [{"charges": "+1/0", "above_valence_band_eV": 4.44, "below_conduction_band_eV": 0.03, "kind": "shallow donor"}]}, "ground_state": {"method": "r²SCAN", "program": "our DFT code", "energy_above_hull_meV_per_atom": 22, "magnetic_order": "none"}, "notes_on_the_results": {"notes": ["VASP then relaxed the perfect cell and two of the defect's structures in DD-RSH-CAM, on the same lattice. The perfect cell's atoms moved by up to 0.02 Å, which gained 0.05 eV, and the defect's structures were given the same moves beforehand. The valence-band top is the perfect cell's highest level, moved by r²SCAN's step from its k-point to the true top. The gap of 4.47 eV is DD-RSH-CAM's by our DFT code on r²SCAN's structure, plus the 0.05 eV by which relaxing widened it at the cell's k-point. DD-RSH-CAM's share of exact exchange falls from 100% at short range to 24% at long range, which is the inverse of the crystal's electronic permittivity, and is half way between at 0.3 Å.", "With r²SCAN, VASP also relaxed the states that are stable or nearly so in a larger supercell, of 175 atoms whose images lie 12.8 Å apart, and corrected them likewise. That changed their energies by −0.02 eV at +1. DD-RSH-CAM wasn't run in that cell, and its energies at those charges are given the same changes.", "As the Fermi level rises through the gap, the defect's charge goes from +1 to 0. (+1/0) is shallow: no deeper state of its electron was found, and a hydrogen-like model with a calculated band mass of 0.23 free-electron masses binds it by roughly 0.029 eV. No negative state was found to be stable in the gap.", "Counting from the valence-band top, the study from r²SCAN's energies, in HSE06's gap of 3.0 eV, has (+1/0) shallow, about 0.029 eV from the conduction-band bottom by a hydrogen-like model.", "At a charge of +1, it has 5 O at 2.00 to 2.31 Å, where Zn had 4 O at 2.00 Å.", "In DD-RSH-CAM some of the charge is in a band at a charge of 0, so that state is left out.", "The defect's own relaxation in DD-RSH-CAM gained 0.02 eV at +1.", "Where Sc has a partly filled d or f shell, its levels are less sure, since its starting structures and spins come from semilocal functionals, and a hybrid too can misplace such a shell. At a charge of −1 the extra electrons spread widely from each of the search's usual starting structures that settled in PBEsol, whose conduction band lies too low. So four distorted starting structures were relaxed again at a k-point where that band lies 1.12 eV higher. None gave a settled structure with those electrons localised in the gap. A DX centre isn't ruled out.", "These further numbers aren't settled. A state at a charge of 0 isn't counted, since some of the charge is in a band. If it is counted, then by DD-RSH-CAM's own states, at +1 and 0, (+1/0) lies 0.33 eV inside the conduction band. The energy of so spread an electron depends on the cell. At its one k-point, the perfect crystal's lowest empty level lies 0.99 eV above the conduction-band bottom, and the electron gains up to 0.48 eV by exchange with itself.", "A shallow level's depth isn't the hybrid's own, since the model takes its mass and permittivity from the study in r²SCAN. In our tests on nine oxides of Zn, Cd or main-group metals, DD-RSH-CAM's gap was always wider than the measured one, by 0.7 eV on average. So this gap may be too wide, and levels may lie nearer one edge or both than is given.", "The functionals r²SCAN, HSE06 and DD-RSH-CAM agree that this defect can turn positive (a donor level), and that it is stable at a charge of +1 and 0. A level counts here however deep it is, and needn't dope the crystal. Further charges may be stable in each. The one level that can be compared is (+1/0): r²SCAN, HSE06 and DD-RSH-CAM make it shallow by the same hydrogen-like model, and differ by under 1% of the gap. These results aren't independent: each hybrid starts from r²SCAN's structures and spins and tries no other charge, and r²SCAN takes HSE06's band edges.", "Across a series of dopants on Zn's site in this crystal, r²SCAN, HSE06 and DD-RSH-CAM mostly agree on the trend of the levels that all three give as values. Among 15 dopants, 74 pairs of those levels have the same charges and lie at least 5% of the gap apart in some functional, and all three put 62 of these pairs in the same order. That leaves out any level that one of them doesn't settle, on which they may agree less. On whether a dopant can turn positive, negative, both or neither anywhere in the gap, they agree for 13 of the 15 whose stable charges all three give."]}, "run_times": {"this_property": ["Our DFT code, r²SCAN DFPT permittivity and Born charges with their ground state (7 atoms, 256 k-points, further k-points of its own for the field's response): 12 s on 16 vCPUs (AMD EPYC).", "Our DFT code, RPA@r²SCAN dielectric matrix at one q-point with its ground state (7 atoms, 16 k-points, 732 empty bands, 150 eV screening cutoff): 9 s on 4 vCPUs (AMD EPYC).", "Our DFT code, DD-RSH-CAM single point (7 atoms, 121 k-points): 15 s on 16 vCPUs (AMD EPYC).", "Our DFT code, DD-RSH-CAM's screened stand-in single point with band energies (7 atoms, 121 k-points, bands at 3 k-points): 36 s on 16 vCPUs (AMD EPYC).", "Our DFT code, r²SCAN single point (7 atoms, 121 k-points): 4 s on 4 vCPUs (AMD EPYC).", "Our DFT code, HSE06 single point with band energies (7 atoms, 121 k-points, bands at 3 k-points): 31 s on 16 vCPUs (AMD EPYC).", "Our DFT code, r²SCAN single point with band energies (7 atoms, 432 k-points, bands at 4 k-points): 5 s on 4 vCPUs (AMD EPYC).", "Our DFT code, r²SCAN DFPT Γ-point phonons, permittivity and Born charges with their ground state (7 atoms, 256 k-points, further k-points of its own for the field's response): 15 s on 16 vCPUs (AMD EPYC).", "pydefect, finite-size charge corrections, 12 runs: 2 to 3 s each on 4 vCPUs, summing to 25 s.", "Its runs, timed or not, include those on the perfect crystal, and the semilocal search for the defect's structures."]}}